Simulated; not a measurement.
{"formula": "Ca2MgPtO6", "space_group": "P2_1/c", "property": "electric field gradients and quadrupole couplings", "method": {"name": "r²SCAN", "program": "dft", "known_error": "In our tests on 74 crystals, none a known magnet or with a U, 83 quadrupole couplings lay typically 10% from the measured ones, but small ones can be far off, and in four salts with nearly degenerate d orbitals Fe's Mössbauer splittings were mostly 1.6 to 3 times too large."}, "notes": ["The gradients are for atoms at rest. Vzz is the tensor's principal value of largest size. A coupling is the size of eQVzz/h, for the isotope's tabulated quadrupole moment Q (Stone, IAEA, INDC(NDS)-0833, 2021). A site's number counts its element's sites in the structure's order.", "Spin–orbit coupling is left out, which can move the gradients at and beside Pt. In our tests it moved some heavy elements' by next to nothing, and Bi's in Bi₂Se₃ by over half.", "The gradients are those of the magnetic state, whose order, uneven filling of the orbitals or slight distortion can give a site a gradient or an asymmetry that the structure's symmetry forbids. Where it makes a site's atoms differ, the largest is given. An NQR line leaves out the hyperfine field of that order, which would split it.", "The remaining notes are on the crystal's structure and ground state.", "Without a U, r²SCAN can turn an insulating oxide or halide with moments into a metal.", "The magnetic orders were compared without spin–orbit coupling, which is strong on Pt, and can change which is lowest.", "r²SCAN can give a metal moments that are too large, or that the real one lacks, and can choose the wrong order."], "caution": "Some of these results are doubtful; see the notes after them.", "values": {"sites": {"Ca": {"Vzz_1e21_V_per_m2": -2.15, "asymmetry": 0.23, "isotope": "43Ca", "quadrupole_coupling_size_MHz": 2.12, "highest_NQR_line_MHz": 0.453}, "Mg": {"Vzz_1e21_V_per_m2": -0.36, "asymmetry": 0.54, "Vzz_axis": "towards a neighbouring O", "isotope": "25Mg", "quadrupole_coupling_size_MHz": 1.71, "highest_NQR_line_MHz": 0.489}, "Pt": {"Vzz_1e21_V_per_m2": null}, "O1": {"Vzz_1e21_V_per_m2": 10.5, "asymmetry": 0.17, "isotope": "17O", "quadrupole_coupling_size_MHz": 6.52, "highest_NQR_line_MHz": 1.94}, "O2": {"Vzz_1e21_V_per_m2": 10.4, "asymmetry": 0.29, "isotope": "17O", "quadrupole_coupling_size_MHz": 6.41, "highest_NQR_line_MHz": 1.89}, "O3": {"Vzz_1e21_V_per_m2": 10.3, "asymmetry": 0.32, "isotope": "17O", "quadrupole_coupling_size_MHz": 6.4, "highest_NQR_line_MHz": 1.88}}}, "structure": {"cell": {"a": 5.389, "b": 5.566, "c": 9.383, "beta": 125.02}, "sites": [["Ca", "4e", 0.262, 0.0571, 0.7483], ["Mg", "2a", 0, 0, 0], ["Pt", "2d", 0.5, 0, 0.5], ["O", "4e", 0.1639, 0.027, 0.2559], ["O", "4e", 0.2531, 0.6964, 0.0462], ["O", "4e", 0.3576, 0.2105, 0.0497]], "relaxed_in": "r²SCAN", "starting_structure": "a calculated one from the Alexandria database"}, "ground_state": {"method": "r²SCAN", "program": "dft", "energy_above_hull_meV_per_atom": 51, "magnetic_order": "ferromagnetic"}, "notes_on_the_results": {"notes": ["In 10²¹ V/m², Vzz comes out as −2.21 (asymmetry 0.86) at Pt. That isn't given as a value, since it's what is left of large parts that cancel, on which our codes have disagreed.", "At Ca, O1, O2 and O3, a coarser mesh of k-points may change the gradient by up to a quarter, or by 0.04 × 10²¹ V/m² where it is small.", "Where the asymmetry is near 1, Vzz's sign and axis say little.", "The remaining notes are on the crystal's structure and ground state.", "By the formula's charges, its Pt has four 5d electrons, and in an octahedron spin–orbit coupling usually leaves such an ion with no moment (J = 0). So the real crystal may well have no moments on Pt, and no order of them. In our tests K₂OsBr₆ and Ba₂YIrO₆ kept their moments even with the coupling, though both are really non-magnetic (Warzanowski et al., doi:10.1103/PhysRevB.108.125120, 2023; and Hammerath et al., arXiv:1707.06027, 2017).", "Spin–orbit coupling takes the ground state's largest spin moment from 0.57 to 0.39 μB."]}, "run_times": {"this_property": ["r²SCAN single point with electric field gradients, 2 runs (20 atoms, spin-polarised): 60 s (378 k-points) and 1.9 min (840 k-points) on 16 vCPUs (AMD EPYC)."]}}